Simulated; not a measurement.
{"formula": "Y12Pd6In", "space_group": "Im-3", "property": "Bader charges", "method": {"name": "r²SCAN, with Bader's analysis of an all-electron density by linearised augmented plane waves (LAPW), on the structure that was relaxed by PAW", "program": "The DFT code, after a first analysis in the DFT code", "known_error": "LAPW is used since a first analysis by PAW showed a very flat density between the atoms. There a small change of the density can create, remove or multiply the electrons outside the atoms, and the DFT code warns that even a small error or strain can change an atom's charge by over 1 e. We give no figure for LAPW's own error, and these values are for one functional, one volume and one k-mesh, and for its default basis. A larger basis can still change or remove a faint maximum."}, "notes": ["A Bader charge is not an oxidation state: in a salt it's usually smaller, and in an alloy it also counts how the atoms share the space.", "Our own script averages the atoms' charges, and gives any maximum of the density on a bond between two like atoms of a non-metal or metalloid to those atoms.", "Electrons between the atoms, as in an electride, count as an atom's unless the density has a maximum there."], "structure": {"cell": {"a": 9.973}, "sites": [["Y", "24g", 0, 0.1828, 0.2986], ["Pd", "12e", 0.1365, 0, 0.5], ["In", "2a", 0, 0, 0]], "relaxed_in": "r²SCAN", "starting_structure": "a calculated one from the Alexandria database"}, "values": {"mean_charges_e": {"Y": 1.28, "Pd": -2.04, "In": -2.63}, "mean_basin_volumes_Å3": {"Y": 20.9, "Pd": 31.6, "In": 49.2}, "electrons_outside_the_atoms_per_formula_unit": 0.54}, "ground_state": {"method": "r²SCAN", "program": "dft", "energy_above_hull_meV_per_atom": 16, "magnetic_order": "none"}, "notes_on_the_results": {"notes": ["The density has maxima away from the nuclei, whose 0.54 electrons per formula unit belong to no atom.", "Those maxima are faint: on the way to a nearby nucleus the density falls by at most 0.069%. The charges of a formula unit's atoms add up to the electrons outside the atoms, and so depend on them too.", "No other run in this record confirms LAPW's figures."]}, "run_times": {"this_property": ["r²SCAN single point with Bader charges (19 atoms, 6×6×6 k-mesh): 18 s on 16 vCPUs (AMD EPYC).", "r²SCAN all-electron LAPW single point with Bader charges (19 atoms, 6×6×6 k-mesh): 7.3 min on 4 vCPUs (Intel Xeon).", "Together these used 34 vCPU-minutes."]}}